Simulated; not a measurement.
{"formula": "ZrGeSeS3", "space_group": "Cmc2_1", "property": "phonon spectrum", "method": {"name": "harmonic phonons by finite displacements in r²SCAN+rVV10", "program": "The DFT code for the forces and phonopy 4.13 for the dynamical matrices, with our own scripts for the force constants, their interpolation and the sums", "known_error": "In our tests of r²SCAN on insulators without moments, the highest optical frequency at Γ, without any longitudinal shift, was typically 1.3% from the measured one (91 crystals) and the entropy at 298 K 1.2% (62), with nine in ten within about 6 and 4%, but one soft polar mode was 30% too low. Those tests had phonopy's usual interpolation, and not this one, which hasn't been tested against measurement. It's least sure for the softest sound waves, which it can make too stiff or too soft, and so for the displacements, above all in layers, chains or molecules."}, "notes": ["The force constants are from frozen waves at 6 distinct wavevectors, on a superlattice that is at least 7 Å across.", "The LO–TO splitting is from Born charges and ε∞ found by perturbation theory with r²SCAN.", "The optical frequencies at Γ are without the shift of the longitudinal modes.", "The sums over the modes are given whether or not the crystal survives to each temperature, and leave out anharmonicity and thermal expansion.", "An instability between the calculated wavevectors could be missed, as could a weak one to a uniform strain.", "The Debye temperature is that of a Debye spectrum with the same mean frequency, and can lie far from the usual one, which rests on the sound waves.", "Wavevectors q are in the reciprocal axes of the conventional cell. After ≡ comes the shortest equivalent one."], "caution": "Some of these results are doubtful; see the notes after them.", "values": {"has_imaginary_modes": false, "highest_frequency_cm-1": 525, "optical_frequencies_at_gamma_cm-1": [51, 64, 80, 90, 93, 108, 113, 132, 136, 142, 151, 154, 169, 174, 174, 199, 200, 231, 234, 241, 246, 246, 251, 276, 278, 284, 290, 292, 313, 352, 356, 523, 524], "highest_longitudinal_frequency_at_gamma_cm-1": 525, "frequencies_at_zone_boundary_cm-1": {"q = (1, 0, 0) ≡ (0, 1, 0)": [26, 32, 47, 62, 63, 78, 83, 95, 104, 112, 131, 135, 137, 147, 161, 173, 174, 174, 195, 199, 232, 235, 242, 245, 246, 247, 276, 278, 281, 292, 292, 314, 356, 358, 522, 525], "q = (0, 0, 1/2)": [27, 27, 41, 41, 66, 66, 96, 96, 105, 105, 134, 134, 142, 142, 166, 166, 174, 174, 199, 199, 236, 236, 246, 246, 252, 252, 277, 277, 291, 291, 304, 304, 354, 354, 524, 524], "q = (1, 0, 1/2) ≡ (0, 1, 1/2)": [39, 39, 47, 47, 70, 70, 94, 94, 105, 105, 134, 134, 138, 138, 170, 170, 173, 173, 196, 196, 236, 236, 245, 245, 246, 246, 277, 277, 291, 291, 302, 302, 357, 357, 523, 523], "q = (1/2, 1/2, 1/2)": [86, 86, 107, 107, 116, 116, 122, 122, 148, 148, 161, 161, 174, 174, 185, 185, 196, 196, 230, 230, 236, 236, 249, 249, 269, 269, 275, 275, 281, 281, 304, 304, 322, 322, 515, 515], "q = (1/2, 1/2, 0)": [91, 92, 102, 103, 110, 112, 129, 129, 145, 146, 161, 162, 174, 175, 184, 184, 197, 199, 230, 230, 235, 236, 248, 249, 270, 271, 276, 276, 277, 278, 305, 305, 321, 322, 515, 516]}, "dispersion_cm-1": {"(ζ, 0, 0)": {"ζ = 0": [0, 0, 0, 51, 64, 80, 90, 93, 108, 116, 136, 141, 142, 151, 154, 169, 174, 174, 199, 200, 231, 234, 241, 246, 251, 255, 276, 284, 290, 292, 313, 323, 352, 356, 523, 524], "ζ = 1/2*": [91, 92, 102, 103, 110, 112, 129, 129, 145, 146, 161, 163, 174, 175, 184, 184, 197, 199, 230, 230, 235, 236, 248, 249, 270, 271, 275, 277, 277, 278, 305, 305, 321, 322, 515, 516], "ζ = 1": [26, 32, 47, 62, 63, 78, 83, 95, 104, 112, 131, 135, 137, 147, 161, 173, 174, 174, 195, 199, 232, 235, 242, 245, 246, 247, 276, 278, 281, 292, 292, 314, 356, 358, 522, 525]}, "(0, ζ, 0)": {"ζ = 0": [0, 0, 0, 51, 64, 80, 90, 93, 108, 113, 132, 136, 142, 151, 154, 169, 174, 174, 199, 200, 231, 234, 241, 246, 246, 251, 276, 278, 284, 290, 294, 313, 355, 356, 523, 525], "ζ = 1/2*": [18, 23, 31, 58, 64, 79, 86, 94, 106, 112, 132, 135, 139, 149, 158, 172, 173, 174, 197, 200, 232, 234, 242, 246, 247, 248, 276, 278, 283, 291, 294, 313, 355, 357, 523, 525], "ζ = 1": [26, 32, 47, 62, 63, 78, 83, 95, 104, 112, 131, 135, 137, 147, 161, 173, 174, 174, 195, 199, 232, 235, 242, 245, 246, 247, 276, 278, 281, 292, 292, 314, 356, 358, 522, 525]}, "(0, 0, ζ)": {"ζ = 0": [0, 0, 0, 51, 64, 81, 90, 93, 108, 113, 132, 136, 142, 151, 154, 171, 174, 174, 200, 200, 234, 238, 246, 246, 251, 253, 276, 278, 290, 292, 296, 313, 352, 356, 524, 524], "ζ = 1/4*": [14, 21, 31, 47, 56, 84, 86, 98, 104, 111, 133, 136, 142, 146, 160, 170, 174, 174, 199, 199, 234, 237, 246, 246, 251, 253, 276, 277, 290, 292, 299, 310, 352, 356, 524, 524], "ζ = 1/2": [27, 27, 41, 41, 66, 66, 96, 96, 105, 105, 134, 134, 142, 142, 166, 166, 174, 174, 199, 199, 236, 236, 246, 246, 252, 252, 277, 277, 291, 291, 304, 304, 354, 354, 524, 524]}}, "density_of_states": {"bin_width_cm-1": 40, "percent_of_modes": [1, 6, 13, 14, 17, 10, 16, 11, 6, 0, 0, 0, 3, 2]}, "mean_frequency_cm-1": 213, "mean_frequency_by_element_cm-1": {"Zr": 194, "Ge": 175, "Se": 155, "S": 251}, "debye_temperature_of_the_mean_frequency_K": 408, "widest_gap_cm-1": 157, "branch_groups": [{"branches": 34, "range_cm-1": [0, 358], "kinetic_energy_percent": {"S": 47, "Ge": 18, "Se": 18, "Zr": 18}}, {"branches": 2, "range_cm-1": [515, 525], "kinetic_energy_percent": {"S": 99}}], "zero_point_energy_meV_per_atom": 39.6, "vibrational_free_energy_meV_per_atom": {"50 K": 39, "100 K": 36, "200 K": 21, "298 K": -5, "600 K": -124, "1000 K": -341}, "vibrational_entropy_J_per_K_mol_atoms": {"50 K": 2.6, "100 K": 8.8, "200 K": 20.5, "298 K": 29.1, "600 K": 45.6, "1000 K": 58.1}, "isochoric_heat_capacity_J_per_K_mol_atoms": {"50 K": 5.3, "100 K": 13.1, "200 K": 20.2, "298 K": 22.5, "600 K": 24.3, "1000 K": 24.7}, "isochoric_specific_heat_at_298_K_J_per_g_K": 0.398, "mean_on_site_force_constant_N_per_m": {"Zr": 243, "Ge": 162, "Se": 127, "S": 147}, "rms_displacement_along_one_axis_at_298_K_Å": {"Zr": 0.085, "Ge": 0.096, "Se": 0.094, "S": 0.104}, "rms_displacement_along_one_axis_at_0_K_Å": {"Zr": 0.037, "Ge": 0.042, "Se": 0.041, "S": 0.053}, "rms_displacement_by_axis_at_298_K_Å": {"Zr": {"a": 0.068, "b": 0.098, "c": 0.086}, "Ge": {"a": 0.086, "b": 0.111, "c": 0.089}, "Se": {"a": 0.088, "b": 0.098, "c": 0.094}, "S": {"a": 0.093, "b": 0.111, "c": 0.109}}}, "structure": {"cell": {"a": 3.624, "b": 14.328, "c": 10.374}, "sites": [["Zr", "4a", 0, 0.1512, 0], ["Ge", "4a", 0, 0.2805, 0.2076], ["Se", "4a", 0, 0.216, 0.4263], ["S", "4a", 0, 0.1177, 0.7422], ["S", "4a", 0, 0.4085, 0.6614], ["S", "4a", 0, 0.4793, 0.4863]], "relaxed_in": "r²SCAN+rVV10", "starting_structure": "a calculated one from the Open Quantum Materials Database"}, "ground_state": {"method": "r²SCAN+rVV10", "program": "dft", "energy_above_hull_meV_per_atom": 76, "magnetic_order": "none"}, "notes_on_the_results": {"notes": ["For the interpolation, each force constant, apart from the dipoles' part, which is summed by Ewald's method, is shared among its pair's periodic images, with weights that fall as the seventh power of their distance, and the shares are then adjusted to meet Born and Huang's conditions of rotational invariance and zero stress. That leaves the modes at the superlattice's own wavevectors as they were calculated.", "The zone's boundary is listed only where a wave doubles the cell. The softest mode there has 27% of its kinetic energy on Zr, 26% on S, 24% on Se and 23% on Ge, and moves the atoms mostly along c.", "The displacements are rough, since they rest on long waves that slide layers, chains or molecules past one another.", "The dispersion's lines are in the reciprocal axes of the conventional cell, and run from Γ up to the wave that doubles the primitive cell. A point with * is interpolated, which is least sure for the lowest branches, and can make a real mode imaginary, or an imaginary one real. At ζ = 0 the longitudinal modes have their shift for that direction. On a superlattice under 10 Å across, a low mode with * can be off by half or more, as one was in our test of HfVGe.", "The remaining notes are on the crystal's structure and ground state.", "At its size, the gap in r²SCAN+rVV10 is typically 20 to 40% too narrow, by our tests, and can be under half the real one."]}, "run_times": {"this_property": ["r²SCAN+rVV10 single point (12 atoms, 192 k-points): 45 s on 4 vCPUs (AMD EPYC).", "r²SCAN+rVV10 single point, 96 runs: from 13 s (12 atoms, 192 k-points) to 48 s (24 atoms, 96 k-points) on 16 vCPUs, summing to 50 min.", "r²SCAN DFPT permittivity and Born charges with their ground state (12 atoms, 96 k-points, 324-point k-mesh for the density and further k-points of its own for the field's response): 63 s on 16 vCPUs (AMD EPYC).", "phonopy, phonon spectrum and thermal properties from given force constants (12 atoms): 6 s on 4 vCPUs (Intel Xeon).", "phonopy, phonon spectrum and thermal properties from given force constants (12 atoms): 26 s on 1 vCPU (Intel Xeon).", "phonopy, phonon density of states from given force constants (12 atoms): 8 s on 1 vCPU (Intel Xeon).", "phonopy, phonon dispersion from given force constants (12 atoms): 1 s on 1 vCPU (Intel Xeon).", "Together these used 14 vCPU-hours."]}}